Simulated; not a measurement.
{"formula": "CaPtF6", "space_group": "R-3", "property": "infrared spectrum", "method": {"name": "r²SCAN, from the harmonic vibrations at Γ and the Born charges", "program": "dft", "known_error": "In our tests of r²SCAN on 200 measured infrared and Raman lines of 41 crystals, half of the frequencies were within 1.6% and nine in ten within 7%, soft ones worst, but no intensity was compared with a measurement."}, "notes": ["By symmetry, the optical modes are 3Ag + 3Eg, seen in Raman spectra alone; and 4Au + 4Eu, seen in infrared spectra alone.", "The lines are at their harmonic, transverse frequencies. Stability away from Γ wasn't calculated. Only some are described one by one, mostly the strongest. Intensities are areas, averaged over directions and for a mole of the formula as it's written. A relative one has the largest as 100, and is null where symmetry forbids the line. Brackets give the direction of the field that is absorbed. Only the main shares of the kinetic energy are given. A line with no motion named may still stretch bonds.", "The values leave out spin–orbit coupling.", "The remaining notes are on the crystal's structure and ground state.", "In our tests on compounds of Rh, Ir, Pd, Pt or Au with oxygen or a halogen, the gap in r²SCAN was typically 30 to 50% narrower than HSE06's, which may itself be too wide.", "With spin–orbit coupling a gap in r²SCAN is usually too narrow, so it needn't be nearer the real one than the gap without."], "structure": {"cell": {"a": 5.227, "c": 14.859}, "sites": [["Ca", "3a", 0, 0, 0], ["Pt", "3b", 0, 0, 0.5], ["F", "18f", 0.0328, 0.3677, 0.2437]], "relaxed_in": "r²SCAN", "starting_structure": "a measured one from the Crystallography Open Database"}, "values": {"infrared_active_lines": 8, "strongest_line_cm-1": 561, "its_intensity_km_per_mol": 876, "total_intensity_km_per_mol": 1997, "highest_polar_longitudinal_frequency_cm-1": 648, "lines": [{"frequency_cm-1": 107, "symmetry": "Eg", "relative_intensity": null, "raman_active": true, "kinetic_energy": "F 100%", "motion": "turns PtF₆ groups"}, {"frequency_cm-1": 185, "symmetry": "Eu (⊥ c)", "relative_intensity": 19, "raman_active": false, "kinetic_energy": "Ca 58%, F 35%"}, {"frequency_cm-1": 190, "symmetry": "Au (∥ c)", "relative_intensity": 11, "raman_active": false, "kinetic_energy": "Ca 52%, F 46%"}, {"frequency_cm-1": 310, "symmetry": "Au (∥ c)", "relative_intensity": 16, "raman_active": false, "kinetic_energy": "F 60%, Ca 36%", "motion": "bends PtF₆ groups"}, {"frequency_cm-1": 313, "symmetry": "Eu (⊥ c)", "relative_intensity": 23, "raman_active": false, "kinetic_energy": "F 69%, Ca 21%", "motion": "bends PtF₆ groups"}, {"frequency_cm-1": 561, "symmetry": "Eu (⊥ c)", "relative_intensity": 100, "raman_active": false, "kinetic_energy": "F 83%, Pt 17%", "motion": "stretches Pt–F antisymmetrically"}, {"frequency_cm-1": 568, "symmetry": "Au (∥ c)", "relative_intensity": 56, "raman_active": false, "kinetic_energy": "F 82%, Pt 18%", "motion": "stretches Pt–F antisymmetrically"}, {"frequency_cm-1": 621, "symmetry": "Ag", "relative_intensity": null, "raman_active": true, "kinetic_energy": "F 100%", "motion": "stretches Pt–F symmetrically"}], "all_absorbing_lines_cm-1": [185, 190, 225, 258, 310, 313, 561, 568], "their_relative_intensities": [19, 11, 1, 1, 16, 23, 100, 56]}, "ground_state": {"method": "r²SCAN", "program": "dft", "energy_above_hull_meV_per_atom": 0, "magnetic_order": "none"}, "notes_on_the_results": {"notes": ["The Born charges, as means over directions and each element's atoms, are 2.69 for Ca, 3.06 for Pt and −0.96 for F."]}, "run_times": {"this_property": ["r²SCAN DFPT Γ-point phonons, permittivity and Born charges with their ground state (8 atoms, 98 k-points): 59 s on 16 vCPUs (AMD EPYC)."]}}